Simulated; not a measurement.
{"formula": "C10H14O3", "space_group": "P2_1", "property": "Bader charges", "method": {"name": "r²SCAN+rVV10, with Bader's analysis of the density", "program": "our DFT code", "known_error": "In our tests on over 100 crystals, our DFT code's and VASP's mean charges of an element differed by 0.01 e in the median, and by about 0.3 e at most, in perchlorates, where our DFT code's match a calculation with all the electrons."}, "notes": ["Sites are numbered by element in the order of the structure's list, and are given only where an element's atoms differ by 0.05 e or more.", "A Bader charge is not an oxidation state: in a salt it's usually smaller, and in an alloy it also counts how the atoms share the space.", "Our own script averages the atoms' charges, and gives any maximum of the density on a bond between two like atoms of a non-metal or metalloid to those atoms.", "The remaining notes are on the crystal's structure and ground state.", "In a crystal of molecules, the gap in r²SCAN+rVV10 was typically 35 to 45% narrower than by G₀W₀ in our tests."], "structure": {"cell": {"a": 7.991, "b": 6.658, "c": 8.338, "beta": 103.17}, "sites": [["C", "2a", 0.0352, 0.002, 0.3385], ["C", "2a", 0.1017, 0.5, 0.9666], ["C", "2a", 0.0969, 0.4084, 0.7996], ["C", "2a", 0.2433, 0.4044, 0.097], ["C", "2a", 0.2645, 0.4952, 0.2683], ["C", "2a", 0.4145, 0.3934, 0.3861], ["C", "2a", 0.4094, 0.4185, 0.0406], ["C", "2a", 0.4172, 0.93, 0.6666], ["C", "2a", 0.4094, 0.4317, 0.8686], ["C", "2a", 0.4355, 0.9302, 0.848], ["H", "2a", 0.0231, 0.9768, 0.0034], ["H", "2a", -0.0288, 0.4364, 0.5431], ["H", "2a", -0.0134, 0.6637, 0.6568], ["H", "2a", 0.0772, 0.2458, 0.804], ["H", "2a", 0.1641, 0.977, 0.3186], ["H", "2a", 0.1228, 0.662, 0.9601], ["H", "2a", 0.1456, 0.4759, 0.311], ["H", "2a", 0.2101, 0.2452, 0.1059], ["H", "2a", 0.2889, 0.6568, 0.2627], ["H", "2a", 0.3243, 0.9512, 1.0201], ["H", "2a", 0.3205, 0.817, 0.614], ["H", "2a", 0.3902, 0.2316, 0.3844], ["H", "2a", 0.3613, 0.076, 0.6223], ["H", "2a", 0.4269, 0.4443, 0.5125], ["O", "2a", 0.2879, 0.949, 0.8947], ["O", "2a", 0.262, 0.434, 0.7539], ["O", "2a", 0.4567, 0.9459, 0.184]], "relaxed_in": "r²SCAN+rVV10", "starting_structure": "a measured one from the Crystallography Open Database"}, "values": {"mean_charges_e": {"C": 0.27, "H": 0.07, "O": -1.2}, "charges_of_unlike_sites_e": {"C1": -0.01, "C2": 0.01, "C3": 0.43, "C4": 0.07, "C5": 0.02, "C6": 0.02, "C7": 0.02, "C8": 0.02, "C9": 1.49, "C10": 0.59, "H1": 0.02, "H2": 0.02, "H3": 0.02, "H4": 0.05, "H5": 0.04, "H6": 0.02, "H7": -0.01, "H8": 0.0, "H9": 0.02, "H10": 0.64, "H11": 0.04, "H12": 0.01, "H13": 0.05, "H14": 0.05, "O1": -1.22, "O2": -1.14, "O3": -1.24}, "mean_basin_volumes_Å3": {"C": 7.9, "H": 6.3, "O": 15.5}}, "ground_state": {"method": "r²SCAN+rVV10", "program": "our DFT code", "energy_above_hull_meV_per_atom": 125, "magnetic_order": "none"}, "notes_on_the_results": {"notes": ["The remaining notes are on the crystal's structure and ground state.", "Its volume ends 9% smaller and its cell's b ends 7% shorter than in the measured structure from which it began. The calculation leaves out thermal and zero-point expansion."]}, "run_times": {"this_property": ["Our DFT code, r²SCAN+rVV10 single point with Bader charges (54 atoms, 90 k-points): 30 s on 16 vCPUs (AMD EPYC)."]}}